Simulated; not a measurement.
{"formula": "BaP2", "space_group": "C2/m", "property": "relaxed structure and formation energy", "method": {"name": "r²SCAN+rVV10", "program": "dft"}, "notes": ["A learned potential took the relaxation's first steps, and DFT finished it. No distortion of lower symmetry was looked for, except any that an order of spins or orbitals brings, so the crystal may be unstable against one.", "The hull is built from a list of measured and predicted phases of these elements, in the same method. Most of those were relaxed by a learned potential and then loosely by DFT, which in a few left the potential's cell as it was.", "A label such as P1 counts that element's sites, in the structure's order.", "The formation energy is relative to bcc Ba and black P (measured enthalpies usually start from red P or else from white P, which lies higher)."], "caution": "Some of these results are doubtful; see the notes after them.", "structure": {"cell": {"a": 10.411, "b": 4.783, "c": 9.124, "beta": 122.73}, "sites": [["Ba", "4i", 0.2354, 0, 0.2567], ["P", "4i", 0.4243, 0, 0.6689], ["P", "4i", 0.434, 0, 0.059]], "relaxed_in": "r²SCAN+rVV10", "before_relaxation": {"source": "a calculated one from the Alexandria database", "space_group": "C2/m", "cell": {"a": 10.462, "b": 4.901, "c": 9.218, "beta": 122.88}, "sites": [["Ba", "4i", 0.232, 0, 0.2605], ["P", "4i", 0.428, 0, 0.6714], ["P", "4i", 0.432, 0, 0.0568]]}}, "values": {"formation_energy_eV_per_atom": -0.882, "energy_above_hull_meV_per_atom": 134, "cohesive_energy_eV_per_atom": 3.99, "band_gap_eV": 0.14, "gap_is_direct": false, "least_direct_gap_eV": 0.25, "density_g_per_cm3": 3.46, "volume_Å3_per_atom": 31.85, "magnetic_order": "none", "dimensions_of_bonding": 3, "is_polar": false, "nearest_neighbours_Å": {"P–P": 2.09, "Ba–P": 3.16}, "neighbours": {"Ba": "7 P at 3.16 to 3.41 Å [2 more P at 3.56 Å]", "P1": "1 P at 2.09 Å and 4 Ba (1 at 3.16, 2 at 3.19 and 1 at 3.23 Å)", "P2": "2 P at 2.09 and 2.16 Å (111° apart) and 3 Ba (1 at 3.40 and 2 at 3.41 Å)"}, "lowest_mixture_of_other_formulas": [{"formula": "Ba5P9", "space_group": "Fdd2", "share_of_atoms": 0.778, "formation_energy_eV_per_atom": -1.058, "structure_is_from": "the Materials Project"}, {"formula": "BaP3", "space_group": "C2/m", "share_of_atoms": 0.222, "formation_energy_eV_per_atom": -0.849, "structure_is_from": "the Materials Project"}], "energy_above_that_mixture_meV_per_atom": 129}, "notes_on_the_results": {"notes": ["With a gap as narrow as this crystal's, r²SCAN+rVV10 can put the wrong valley lowest, as it does in Ge.", "Through its 7 P, Ba shares edges with 7 Ba, and corners with 4 Ba.", "The crystal lies 134 meV per atom above another structure of this formula, one from the Materials Project in space group P2_1/c. That structure has a formation energy of −1.016 eV per atom and 26.6 Å³ per atom, and is listed with 18 atoms in its primitive cell. On its own mesh of k-points, that structure's gap is 0.7 eV in r²SCAN+rVV10 (a full calculation, which looks between those k-points, may find it up to 1 eV narrower, or closed). The Materials Project or the COD lists a sample in that space group.", "No moments survive from a start with parallel spins.", "The band gap is indirect, from the zone-boundary point k = (1, 0, −0.5) to a point near k = (0.4, 0.48, −0.46). The least direct gap lies at a point near k = (0.07, 0.48, −0.49). Here k is in the reciprocal axes of the conventional cell.", "In r²SCAN+rVV10, a gap as narrow as this crystal's is often half the real one, or less."], "on_the_method": {"known_error": "On compounds with a large volume per atom in our tests, it missed measured formation enthalpies by 0.06 eV per atom and volumes by 1.7% on average. Its competing phases and elements may have used any of our builds. Put on one zero, their energies agreed within 0.13 meV per atom in nine of ten, but about one magnetic run in fifty ended in another state."}}, "run_times": {"relaxation_and_ground_state": ["The learned potential PET-MAD, first guess at the structure, which DFT may not use (6 atoms): 17 s on 4 vCPUs (AMD EPYC).", "r²SCAN+rVV10 single point, 4 runs (6 atoms): from 8 s (72 k-points, light settings) to 17 s (240 k-points) on 4 vCPUs (Intel Xeon), summing to 49 s.", "r²SCAN+rVV10 relaxation (6 atoms, 96 k-points, 7 steps): 7 s on 16 vCPUs (Intel Xeon).", "r²SCAN+rVV10 single point with band energies (6 atoms, 120 k-points, bands at 184 k-points): 9 s on 16 vCPUs (Intel Xeon).", "r²SCAN+rVV10 single point with band energies, 2 runs (6 atoms, 120 k-points): 15 s (bands at 44 k-points) and 16 s (bands at 62 k-points) on 4 vCPUs (Intel Xeon).", "Together these used 11 vCPU-minutes."]}}